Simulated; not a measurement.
{"formula": "Na2BaZnSb2", "space_group": "Pmc2_1", "property": "orbital make-up of the electronic states", "method": {"name": "r²SCAN+rVV10, with Löwdin's projections of the states", "program": "our DFT code", "known_error": "In our tests on 61 crystals, our DFT code and VASP agreed within 0.05 eV on a centre and 1 point on a share nine times in ten, but another choice of orbitals often changes a share by 10 to 60% of itself, and typically moves a centre by 0.1 eV, or by 0.3 for an early metal's d and 0.7 for a metal's p."}, "notes": ["Our DFT code projects the states on free atoms' orbitals, made orthogonal by Löwdin's method, and our own script averages over energy, so counts and shares are approximate.", "A shell's centre is the mean energy of the middle 80% of its filled states, over all its element's atoms, and its marks are the means around their 10% and 90% points. Its count includes its share of the bonds, so a formally empty shell has one too.", "In our tests against measurement (in arXiv:1505.05245 and arXiv:2007.11150), r²SCAN put the d states of Zn and Cd 1.6 to 3.2 eV too high.", "Energies are from the valence-band top, and states are counted down to −17 eV. A shell may have gaps between its marks, so its centre is a mean and needn't be a level. Weight in a distant band can pull a mark far out, and the centre too.", "The shares of the highest filled and the lowest empty state are means over any states that are degenerate with them. Those within 0.3 eV can differ, since a flatter band nearby can outweigh that state.", "The rest of the states lies in shells that aren't named, such as most elements' outer s, or in no orbital, as between the atoms. At the lowest empty state it is so large that the named shells are a poor description. Most metals' empty p shells aren't projected on, so their neighbours' counts and shares take in part of that weight.", "The empty d shell of Ba is projected on for the shares, and not for the counts.", "The d shell of Ba is wide enough to take in part of the neighbours' states, so its weight in the filled states can be too high.", "These states are calculated without spin–orbit coupling, which would split Ba 5p and Sb 5p, and could mix or swap the make-up of the band edges.", "The remaining notes are on the crystal's structure and ground state.", "The ground state's two gaps alone don't show whether spin–orbit coupling has inverted the bands.", "With spin–orbit coupling a gap in r²SCAN+rVV10 is usually too narrow, unless the bands are inverted, so it needn't be nearer the real one than the gap without."], "caution": "Some of these results are doubtful; see the notes after them.", "values": {"filled_shells": {"Ba 5p": {"electrons_per_atom": 6.0, "centre_eV": -13.38, "lower_mark_eV": -13.6, "upper_mark_eV": -12.7}, "Zn 3d": {"electrons_per_atom": 10.0, "centre_eV": -7.2, "lower_mark_eV": -7.3, "upper_mark_eV": -7.1}, "Sb 5s": {"electrons_per_atom": 1.8, "centre_eV": -8.66, "lower_mark_eV": -9.2, "upper_mark_eV": -6.4}, "Sb 5p": {"electrons_per_atom": 4.7, "centre_eV": -1.63, "lower_mark_eV": -3.6, "upper_mark_eV": -0.6}}, "shares_within_0.3_eV_of_the_valence_band_top_percent": {"Sb 5p": 88, "Ba 5d": 7, "Zn 3d": 1, "the rest": 4}, "shares_within_0.3_eV_of_the_conduction_band_bottom_percent": {"Sb 5p": 26, "Ba 5d": 21, "Sb 5s": 13, "the rest": 39}, "shares_of_the_highest_filled_state_percent": {"Sb 5p": 91, "Ba 5d": 5, "Zn 3d": 1, "the rest": 3}, "shares_of_the_lowest_empty_state_percent": {"Sb 5p": 19, "Sb 5s": 19, "Ba 5d": 15, "the rest": 46}}, "structure": {"cell": {"a": 4.785, "b": 8.752, "c": 8.418}, "sites": [["Na", "2a", 0, 0.1576, 0], ["Na", "2b", 0.5, 0.0598, 0.3149], ["Ba", "2a", 0, 0.4373, 0.3525], ["Zn", "2b", 0.5, 0.3204, 0.6992], ["Sb", "2a", 0, 0.1648, 0.6386], ["Sb", "2b", 0.5, 0.3707, 0.0637]], "relaxed_in": "r²SCAN+rVV10", "starting_structure": "a calculated one from the Alexandria database"}, "ground_state": {"method": "r²SCAN+rVV10", "program": "our DFT code", "energy_above_hull_meV_per_atom": 33, "magnetic_order": "none"}, "notes_on_the_results": {"notes": ["The highest energy at which Ba 5p holds most of the states is −13.12 eV, and the next band begins 3.55 eV above that.", "At the conduction-band bottom the band is so light that few k-points lie near it, so the shares within 0.3 eV of it may be off by 10 points.", "The remaining notes are on the crystal's structure and ground state.", "In r²SCAN+rVV10, a gap as narrow as this crystal's is often half the real one, or less."]}, "run_times": {"this_property": ["Our DFT code, r²SCAN+rVV10 single point with density of states, 2 runs (12 atoms, 96 k-points, 588-point k-mesh for the density of states): 1.7 to 1.8 min each on 16 vCPUs (Intel Xeon).", "Of these, the runs added for the analysis of the shells (methods run: r²SCAN+rVV10) used 27 vCPU-minutes.", "Of these, the runs added for the analysis of the band edges (methods run: r²SCAN+rVV10) used 29 vCPU-minutes.", "A calculation may also rest on runs that weren't added for it."]}}